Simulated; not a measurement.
{"formula": "Ta2GaC", "space_group": "P6_3/mmc", "property": "dilute substitutional solute", "of": {"solute": "La"}, "method": {"name": "r²SCAN supercell, relaxed in a fixed cell and corrected for its strain", "program": "dft", "known_error": "In pure non-magnetic metals, plain r²SCAN missed 22 measured heats of solution by 0.13 eV on average and up to 0.5, 32 changes of volume by 0.6 Å³ and up to 3.8, with transition metals' the worst, and 18 bindings with a vacancy by 0.07 eV and up to 0.2, and all three heats at saturation were 0.3 to 0.7 eV too high; no compound was checked."}, "notes": ["One atom of La took the place of one of Ta or Ga or C in a supercell of 72 atoms that repeats every 9.3 Å, and the atoms were relaxed in the fixed cell. Each of three unlike sites was calculated.", "The values leave out spin–orbit coupling."], "values": {"replaces": "Ta", "heat_of_solution_from_its_element_eV": 1.68, "chemical_potential_of_the_replaced_atom_for_that_heat_from_its_element_eV": -0.74, "heat_of_solution_at_saturation_eV": 3.95, "change_of_volume_Å3_per_solute_atom": 15.5}, "structure": {"cell": {"a": 3.105, "c": 13.572}, "sites": [["Ta", "4f", "1/3", "2/3", 0.5909], ["Ga", "2c", "1/3", "2/3", 0.25], ["C", "2a", 0, 0, 0]], "relaxed_in": "r²SCAN", "starting_structure": "a calculated one from the Materials Project"}, "ground_state": {"method": "r²SCAN", "program": "dft", "energy_above_hull_meV_per_atom": 0, "magnetic_order": "none"}, "notes_on_the_results": {"notes": ["Its heat of solution on Ta is 1.68 eV, counted from double hcp La (space group P6_3/mmc). That is for the growth of the host that favours the solute most, with a chemical potential, counted from the element at 0 K, of −0.74 eV for Ta, in equilibrium with solid Ta₅Ga₁₃ (structure by analogy) and solid Ta₃GaC₂ (structure by analogy). The heat would be 2.87 eV on Ga and 11.58 eV on C, in the growth that favours each. So those differences needn't be site preferences. The La prefers the site of Ta to that of Ga by 1.38 eV where the host is grown poorest in Ta, and the site of Ta to that of Ga by 0.96 eV where it is poorest in Ga or C. At saturation the heat on Ta is 3.95 eV, with chemical potentials, counted from the elements at 0 K, of −2.10 eV for La and −0.56 eV for Ta, in equilibrium with solid Ta₃GaC₂ (structure by analogy), solid Ta₂C from the Materials Project and solid La₃Ga₈ from Alexandria. That heat depends on how stable solid Ta₃GaC₂ and solid La₃Ga₈ really are, for which only a predicted structure was used. The higher the heat at saturation, the less dissolves.", "With the La on Ta, relaxing moves the nearest atoms: 3 C by 0.05 Å outwards. The La ends 0.49 Å off the site, and as nearest neighbours has 3 C at 2.54 Å and 3 Ga at 2.90 Å. By the cell's stress and the host's bulk modulus, each atom of La would swell the crystal by 15.5 Å³, or 109% of a mean atom's volume. For the fixed cell's strain, 0.11 eV has been taken off its energy there. For a large misfit, larger cells changed the heats by up to 0.2 eV in our three tests, and may change them by more. This state has no moments, and no run started with one on the solute.", "On Ga the La would change the volume by +12.9 Å³, and has 6 Ta at 2.91 Å and 6 Ga at 3.12 Å. On C it would change the volume by +19.9 Å³, and has 6 Ta at 2.62 Å and 6 C at 2.95 Å.", "No site between the atoms was calculated. Each cell was relaxed again after the La had been pushed 0.3 Å off its place, so that no symmetry could hold it. That gained no more than 0.02 eV. A lower form may still have been missed. Zero-point motion and the entropy of vibrations are left out."]}, "run_times": {"this_property": ["Choice of a supercell: 2 s on 16 vCPUs (AMD EPYC).", "r²SCAN single point, 3 runs (8 atoms, 2,205 k-points): 11 to 18 s each on 4 vCPUs (Intel Xeon), summing to 44 s.", "r²SCAN relaxation in a fixed cell, 9 runs (72 atoms, 18 k-points): from 26 s (5 steps) to 92 s (6 steps) on 16 vCPUs (AMD EPYC), summing to 8.7 min.", "r²SCAN single point, 6 runs (72 atoms): from 35 s (18 k-points, spin-polarised) to 99 s (245 k-points) on 16 vCPUs (AMD EPYC), summing to 7.2 min.", "Together these used 4.3 vCPU-hours.", "Its runs, timed or not, include those on the perfect crystal, but not any shared ones behind its elements' energies and its competing phases."]}}